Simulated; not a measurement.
{"formula": "Th2AsI2", "space_group": "P-3m1", "property": "electric field gradients and quadrupole couplings", "method": {"name": "r²SCAN+rVV10", "program": "dft", "known_error": "In our tests on 74 crystals, 83 quadrupole couplings of various elements lay typically 10% from the measured ones, and within 25% four times in five, though small ones can be far off."}, "notes": ["The gradients are for atoms at rest. Vzz is the tensor's principal value of largest size. A coupling is the size of eQVzz/h, for the isotope's tabulated quadrupole moment Q (Stone, IAEA, INDC(NDS)-0833, 2021).", "Spin–orbit coupling is left out, which can move the gradients at and beside Th and I. In our tests it moved some heavy elements' by next to nothing, and Bi's in Bi₂Se₃ by over half.", "We haven't compared a gradient at Th with measurement, so the known error doesn't cover it."], "caution": "Some of these results are doubtful; see the notes after them.", "values": {"sites": {"Th": {"Vzz_1e21_V_per_m2": -1.53, "asymmetry": 0.0, "isotope": "229Th", "quadrupole_coupling_size_MHz": 115, "highest_NQR_line_MHz": 34.6}, "As": {"Vzz_1e21_V_per_m2": 2.98, "asymmetry": 0.0, "isotope": "75As", "quadrupole_coupling_size_MHz": 22.4, "highest_NQR_line_MHz": 11.2}, "I": {"Vzz_1e21_V_per_m2": 3.32, "asymmetry": 0.0, "Vzz_axis": "along c", "isotope": "127I", "quadrupole_coupling_size_MHz": 55.3, "highest_NQR_line_MHz": 16.6}}}, "structure": {"cell": {"a": 4.231, "c": 10.95}, "sites": [["Th", "2d", "1/3", "2/3", 0.1443], ["As", "1a", 0, 0, 0], ["I", "2d", "1/3", "2/3", 0.6564]], "relaxed_in": "r²SCAN+rVV10", "starting_structure": "a calculated one from the Open Quantum Materials Database"}, "ground_state": {"method": "r²SCAN+rVV10", "program": "dft", "energy_above_hull_meV_per_atom": 0, "magnetic_order": "none"}, "notes_on_the_results": {"notes": ["By Löwdin's projections, I's p orbital along the axis of Vzz holds 1.72 electrons, and the two across it 1.74 each on average. These counts move charge from anions to cations, so they compare only between sites with like neighbours, and to about 0.03 electron. In our tests an imbalance of under 0.2 electron followed the gradient poorly.", "At Th and As, a coarser mesh of k-points may change the gradient by up to a quarter, or by 0.04 × 10²¹ V/m² where it is small."]}, "run_times": {"this_property": ["r²SCAN+rVV10 single point with electric field gradients (5 atoms, 2,888 k-points): 7 s on 16 vCPUs (AMD EPYC).", "r²SCAN+rVV10 single point with electric field gradients (5 atoms, 1,125 k-points): 12 s on 4 vCPUs (AMD EPYC).", "r²SCAN+rVV10 single point (5 atoms, 576 k-points): 9 s on 4 vCPUs (AMD EPYC).", "Together these used 3.3 vCPU-minutes."]}}